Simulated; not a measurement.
{"formula": "Y2MgMnO6", "space_group": "C2/m", "property": "surface energy and band edges", "of": {"face": "(1 1 1)", "termination": "O, with O at 0.15 Å and O at 0.79 Å beneath it as cut"}, "method": {"name": "r²SCAN+U (U = 1.7 eV on Mn) on a slab, with HSE06 for the band edges that are marked so", "program": "dft", "known_error": "Magnets with a gap are untested, and on ten faces of other crystals ionisation energies were on average 0.8 eV too low in r²SCAN and 0.4 eV off in HSE06, and up to 1.7 and 1.1 too low. No slab in those tests had a U."}, "notes": ["The slab was started in the crystal's magnetic order, and no other was tried at the face.", "The band edges are the crystal's own, and leave out the face's states in the gap.", "The moments are sizes, for each element's outermost atoms, however deep those lie. Each is within a sphere whose radius is about 0.4 of its atom's shortest bond, so a change in that bond at the face changes the value by that alone.", "The cut breaks 9.9 Y–O (2.31 to 2.74 Å), 5.0 Mg–O (2.00 Å) and 5.0 Mn–O (1.91 Å) bonds per nm², for the two new faces together.", "With a U, the d or f electrons at a face may have several states, and no other was sought.", "The slab is bare and stoichiometric. A learned potential (PET-OMat) chose its cut and starting positions, from which r²SCAN+U relaxed it, with its middle held. A reconstruction may have been missed.", "The remaining notes are on the crystal's structure and ground state.", "In our tests on oxides, the gap in r²SCAN with a U missed measured ones by 0.5 eV on average, and was about as often too wide as too narrow.", "r²SCAN+U can choose the wrong magnetic order, or give one to a crystal that really has none."], "values": {"surface_energy_J_per_m2": 1.34, "ionisation_energy_eV": 6.69, "electron_affinity_eV": 3.57, "ionisation_energy_hse06_eV": 7.35, "electron_affinity_hse06_eV": 3.13, "gap_at_face_eV": 1.84, "filled_surface_states_above_valence_top_eV": 0.32, "empty_surface_states_below_conduction_bottom_eV": 0.95, "tensile_surface_stress_averaged_over_directions_N_per_m": 1.4, "outer_atoms_move_out_from_slab_middle_A": {"O": -0.22}, "moment_within_spheres_of_topmost_atoms_μB": {"Mn": 2.47}, "their_moment_within_spheres_in_the_crystal_μB": {"Mn": 2.57}}, "structure": {"cell": {"a": 9.269, "b": 5.312, "c": 5.358, "beta": 124.35}, "sites": [["Y", "4i", 0.2486, 0, 0.7279], ["Mg", "2a", 0, 0, 0], ["Mn", "2d", 0, 0.5, 0.5], ["O", "4i", 0.2624, 0, 0.1562], ["O", "8j", 0.0608, 0.2553, 0.3206]], "relaxed_in": "r²SCAN+U (U = 1.7 eV on Mn)", "starting_structure": "a calculated one from the Alexandria database", "slab": {"atoms": 60, "thickness_A": 16.2, "surface_cell": {"a": 5.34, "b": 7.54, "gamma": 90.1}}}, "ground_state": {"method": "r²SCAN+U", "program": "dft", "energy_above_hull_meV_per_atom": 49, "magnetic_order": "antiferromagnetic"}, "notes_on_the_results": {"notes": ["The remaining notes are on the crystal's structure and ground state.", "The crystal lies 49 meV per atom above another structure of this formula, one from Alexandria in space group P2_1/c."]}, "run_times": {"this_property": ["The learned potential PET-OMat, first guess at the structure, which DFT may not use (20 atoms): 10 s on 4 vCPUs (AMD EPYC).", "The learned potential PET-OMat, screening and relaxations of candidate slabs, 4 runs: from 74 s (at most 96 atoms, 1 face) to 9.4 min (at most 200 atoms, 4 faces) on 16 vCPUs, summing to 18 min.", "r²SCAN+U relaxation in a fixed cell, 6 runs (spin-polarised, cell with vacuum): from 48 s (60 atoms, 6 k-points, 5 steps) to 3.8 min (100 atoms, 6 k-points, 7 steps) on 16 vCPUs, summing to 12 min.", "r²SCAN+U single point, 12 runs (spin-polarised): from 11 s (20 atoms, 60 k-points) to 3.0 min (100 atoms, 12 k-points, cell with vacuum) on 16 vCPUs (Intel Xeon), summing to 12 min.", "r²SCAN+U single point with band energies, 3 runs (12 k-points, spin-polarised, cell with vacuum): from 2.6 min (60 atoms, bands at 29 k-points) to 7.8 min (100 atoms, bands at 22 k-points) on 16 vCPUs (Intel Xeon), summing to 13 min.", "r²SCAN+U single point with band energies, 2 runs (20 atoms, bands at 1 k-point, spin-polarised): 24 s (24 k-points) and 29 s (32 k-points) on 4 vCPUs (Intel Xeon).", "HSE06 single point with band energies (20 atoms, 24 k-points, bands at 2 k-points, spin-polarised): 42 s on 16 vCPUs (Intel Xeon).", "HSE06 single point, 3 runs (6 k-points, spin-polarised, cell with vacuum): from 2.9 min (40 atoms) to 5.9 min (60 atoms) on 16 vCPUs (Intel Xeon), summing to 12 min.", "Together these used 18 vCPU-hours.", "These runs were for 3 cuts of its faces together."]}}